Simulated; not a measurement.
{"fragment": "CHC(C)CH", "formula": "C4H2", "face": "Mo(111)", "about": "Part of a network of reactions for the thermal atomic layer deposition of Mo on itself. The slab was cut from the crystal at rev-vdW-DF2's lattice (a = 3.149 Å), and is 9.7 Å thick, with its lowest 50% of atoms held. In rev-vdW-DF2 its surface energy is 8% above that of the lowest face that was tried, (110). In rev-vdW-DF2's tests of this slab with Cl, CO and an adatom, a finer k-mesh than the energies' moved an energy of adsorption by up to 0.03 eV (1.5%), a wider cell (where the site was the same) by 0.010 eV (0.6%), and more held layers by 0.06 eV (3.7%), where the percentages are of those energies' mean size.", "method": "Plane-wave PAW DFT. rev-vdW-DF2 made the structures and vibrations, from starts that learned potentials proposed, and r²SCAN+rVV10, optB88-vdW and RPBE are single points on those structures. optB88-vdW is close kin to rev-vdW-DF2, so their agreement shows little, and RPBE has no dispersion, so it binds large fragments too weakly. A star marks what is adsorbed. Each fragment is alone in its cell on a clean face, where a film that grows is crowded and rough. Energies are electronic, with no zero-point energy unless they say so. The slab is Mo84, with its lowest 42 atoms held, in a cell of 1.20 nm² by 25 Å, with a dipole correction. Its k-mesh is 2×2 shifted for structures and 3×3 shifted for energies, which are extrapolated from a Gaussian smearing of 0.2 eV. Each energy had a search for lower electronic states. rev-vdW-DF2's also tested for a magnet, and the other methods have spin only where it found one. Free molecules and solids were relaxed in rev-vdW-DF2 too, in cells and meshes of their own, and each method has one cutoff for them and the slab. Atoms count as bonded within 1.22 times the sum of their covalent radii plus 0.1 Å, and hollows of different stacking aren't told apart. Wavenumbers are with the slab held still, so by the reduced mass the stretch of a bond to one of its atoms is too low, by up to about half where that atom is much the lighter.", "search": "The learned potential PET-MAD relaxed 112 starts, which were made by docking it at random sites. It then tried 64 changes to the lowest. Another learned potential relaxed 144 more starts. DFT relaxed 2 of the proposed structures.", "known_errors": ["Against 9 binding energies of H, O and small molecules on Ru, Rh and Ir, derived from measurements, the mean absolute error was 0.33 eV (29% of the mean size) in rev-vdW-DF2, 0.49 (43%) in r²SCAN+rVV10, 0.33 (29%) in optB88-vdW and 0.29 (25%) in RPBE. In rev-vdW-DF2, all of them were too strong. RPBE's error is mostly that of NH₃ and two alkanes, which it binds too weakly or not at all. In rev-vdW-DF2, 7 differences between them of over 0.2 eV (0.61 on average) were 25% off, and 100% had the right sign. So rev-vdW-DF2 missed our pass mark (0.2 eV and 25%, with differences under 50% off and 85% right in sign). Trends between faces are barely tested. No measured case had a halogen, a precursor or a large ligand, or was on Mo or a compound.", "A random 75 early fragments were searched again, about three times as hard and from another seed. In rev-vdW-DF2 that found a state over 0.1 eV lower (3% of a mean formation energy) in 6 of them, by at most 0.8 eV. The larger ones among them had had about 50 to 65 starts on PET-MAD, where later ones have 112."], "first_starts_that_became_something_else_on_PET-MAD": {"CHCCHC*": 12, "cyclo[C(CH)CCH]*": 4, "cyclo[C(C)CHCH]*": 3, "CHCHCC*": 2, "others": 2}, "formation_energy_eV": {"reaction": "4 CH4(g) → CHC(C)CH* + 7 H2(g)", "rev-vdW-DF2": 3.41, "r²SCAN+rVV10": 3.84, "optB88-vdW": 3.6, "RPBE": 4.85, "range": "1.44 eV, 37% of their mean size (0.43 eV without RPBE)", "signs": "agree"}, "in_rev-vdW-DF2": {"bonded": "C to 4 Mo; C to 2 Mo; C to 3 Mo (×2)", "bonds_to_the_slab_Å": {"C1–Mo(s)": [2.05, 2.15, 2.19, 2.2], "C2–Mo(s)": [2.29, 2.63], "C3–Mo(s)": [2.2, 2.33, 2.46], "C5–Mo(s)": [2.2, 2.33, 2.46]}, "own_bonds_Å": {"C1–C2": 1.45, "C2–C3": 1.47, "C3–H4": 1.1, "C2–C5": 1.48, "C5–H6": 1.1}, "bader_charge_e": -2.28, "bader_charges_e": {"C1": -0.98, "C2": -0.1, "C3": -0.63, "H4": 0.03, "C5": -0.63, "H6": 0.03}, "work_function_eV": {"clean": 4.27, "with_it": 4.17}, "d_band_centre_of_the_bonded_atoms_when_clean_eV": -0.17, "largest_move_of_a_slab_atom_Å": 0.22, "wavenumbers_cm-1": "275 294 313 342 417 469 513 538 569 630 672 874 963 994 1121 1181 2981 2982", "poses_and_their_eV_above_it_on_the_structures_mesh": [["C to 4 Mo; C to 2 Mo; C to 3 Mo (×2)", 0.0], ["C to 4 Mo; C to 1 Mo (×2); C to 2 Mo", 1.44]], "structure_Å": "C1 0.00 0.00 0.36; C2 1.24 -0.24 1.06; C3 1.56 -1.66 1.26; H4 1.87 -2.03 2.25; C5 2.06 0.98 1.26; H6 2.48 1.21 2.25; Mo(s) 0.98 -0.19 -1.55; Mo(s) -1.72 0.33 -0.70; Mo(s) 0.24 2.16 0.10; Mo(s) -0.57 -2.10 0.10; Mo(s) 3.29 -0.62 0.10; Mo(s) 1.85 -2.72 -0.65; Mo(s) 2.71 1.84 -0.66"}, "run_times": ["a search for a fragment's poses with the learned potential PET-MAD (90 atoms): 328 s on 16 vCPUs (AMD EPYC).", "relaxations with a learned potential, and not DFT (90 atoms): 21 s on one shared H100.", "rev-vdW-DF2 relaxation of a slab, 3 runs (84 to 90 atoms): 71 to 175 s each on 16 vCPUs (AMD EPYC, Intel Xeon).", "rev-vdW-DF2 single point on a slab, with a search for lower electronic states, 3 runs (84 to 90 atoms): 55 to 1,581 s each on 16 vCPUs (AMD EPYC, Intel Xeon).", "r²SCAN+rVV10 single point on a slab, with a search for lower electronic states, 2 runs (84 to 90 atoms): 183 to 351 s each on 16 vCPUs (AMD EPYC, Intel Xeon).", "optB88-vdW single point on a slab, with a search for lower electronic states, 2 runs (84 to 90 atoms): 81 to 82 s each on 16 vCPUs (AMD EPYC, Intel Xeon).", "RPBE single point on a slab, with a search for lower electronic states, 2 runs (84 to 90 atoms): 67 to 168 s each on 16 vCPUs (AMD EPYC, Intel Xeon).", "rev-vdW-DF2 force constants of an adsorbate by finite differences in the DFT code (90 atoms): 3,072 s on 16 vCPUs (Intel Xeon)."]}